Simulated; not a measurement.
{"formula": "Ca3Mn2Si3O12", "space_group": "I4_1/a", "property": "surface energy and band edges", "of": {"face": "(0 0 1)", "terminations": ["0.5 Ca (out of CaSi), with O at 0.29 Å, O at 0.53 Å, O at 0.84 Å, O (out of 3 O) at 1.04 Å, Si at 1.44 Å, Ca2Mn2 at 1.54 Å, Si at 1.65 Å, 3 O at 2.03 Å, O at 2.25 Å, O at 2.55 Å, O at 2.79 Å and CaSi at 3.05 Å beneath it as cut", "2 O (out of 3 O), with Ca0.5Si (out of CaSi) at 1.02 Å and O at 1.29 Å beneath it as cut"]}, "method": {"name": "r²SCAN+U (U = 1.7 eV on Mn) on a slab", "program": "dft"}, "notes": ["The cut isn't flat, but goes round some atoms.", "The cut breaks 16.5 Ca–O (2.36 to 2.58 Å) and 8.3 Mn–O (1.94 to 2.15 Å) bonds per nm², for the two new faces together.", "The slab's two sides differ, so its energy and stress are their means, and any pair of numbers is in the order of the terminations.", "With a U, the d or f electrons at a face may have several states, and no other was sought.", "The slab is bare and stoichiometric. A learned potential (PET-OMat) chose its cut.", "The remaining notes are on the crystal's structure and ground state.", "In our tests on oxides, the gap in r²SCAN with a U missed measured ones by 0.5 eV on average, and was about as often too wide as too narrow.", "r²SCAN+U can choose the wrong magnetic order, or give one to a crystal that really has none.", "With a U, an order of the d orbitals can distort a crystal far more than it really does."], "caution": "Some of these results are doubtful; see the notes after them.", "values": {"mean_surface_energy_J_per_m2": null, "ionisation_energy_eV": null, "electron_affinity_eV": null}, "structure": {"origin_choice": 2, "cell": {"a": 12.058, "c": 12.099}, "sites": [["Ca", "8e", 0, 0.25, 0.3726], ["Ca", "16f", 0.1251, 0.0025, 0.7502], ["Mn", "8c", 0, 0, 0], ["Mn", "8d", 0, 0, 0.5], ["Si", "4a", 0, 0.25, 0.125], ["Si", "4b", 0, 0.25, 0.625], ["Si", "16f", 0.1251, 0.4959, 0.7588], ["O", "16f", 0.0377, 0.4478, 0.8534], ["O", "16f", 0.0411, 0.0469, 0.3337], ["O", "16f", 0.0447, 0.1528, 0.0407], ["O", "16f", 0.0501, 0.3434, 0.5386], ["O", "16f", 0.1472, 0.0424, 0.5418], ["O", "16f", 0.1658, 0.4638, 0.0583]], "relaxed_in": "r²SCAN+U (U = 1.7 eV on Mn)", "starting_structure": "a calculated one from the Materials Project", "slab": {"atoms": 240, "thickness_A": 18.1, "surface_cell": {"a": 12.06, "b": 12.06, "gamma": 90.0}}}, "ground_state": {"method": "r²SCAN+U", "program": "dft", "energy_above_hull_meV_per_atom": 5, "magnetic_order": "antiferromagnetic"}, "notes_on_the_results": {"notes": ["As cut, the slab has an electric field inside, from a polar cut or from charge that passes between its sides, and it wasn't relaxed. Another termination of this face needn't have one. Such a field tilts a slab's levels, and makes its energy depend on its thickness. So its figures are unreliable, and none is given as a value.", "The remaining notes are on the crystal's structure and ground state.", "The crystal's relaxation began in space group Ia-3d with 80 atoms in the primitive cell, and didn't keep that symmetry."], "on_the_method": {"known_error": "None applies, since it gives no value."}}, "run_times": {"this_property": ["The learned potential PET-OMat, first guess at the structure, which DFT may not use (80 atoms): 20 s on 4 vCPUs (AMD EPYC).", "The learned potential PET-OMat, screening and relaxations of candidate slabs, 8 runs: from 11 s (at most 96 atoms) to 14 min (at most 200 atoms, 4 faces) on 16 vCPUs, summing to 38 min.", "r²SCAN+U single point, 24 runs (spin-polarised): from 23 s (80 atoms, 12 k-points) to 44 min (240 atoms, 9 k-points, cell with vacuum) on 16 vCPUs, summing to 3.5 h.", "r²SCAN+U single point, 5 runs (240 atoms, spin-polarised, cell with vacuum): from 39 min to 77 min (both of those: 36 k-points) on 32 vCPUs, summing to 5.0 h.", "r²SCAN+U relaxation in a fixed cell, 11 runs (spin-polarised): from 63 s (80 atoms, 12 k-points, 6 steps) to 13 min (160 atoms, 4 k-points, cell with vacuum, 12 steps) on 16 vCPUs, summing to 58 min.", "r²SCAN+U relaxation in a fixed cell, 3 runs (240 atoms, 9 k-points, spin-polarised, cell with vacuum): from 17 min (12 steps) to 29 min (10 steps) on 32 vCPUs, summing to 69 min.", "r²SCAN+U single point with band energies, 5 runs (spin-polarised): from 17 s (80 atoms, 2×2×2 k-mesh, bands at 1 k-point) to 44 min (240 atoms, 9 k-points, bands at 14 k-points, cell with vacuum) on 16 vCPUs, summing to 2.4 h.", "HSE06 single point with band energies (80 atoms, 4 k-points, bands at 2 k-points, spin-polarised): 1.7 min on 32 vCPUs (Intel Xeon).", "HSE06 single point (160 atoms, 4 k-points, spin-polarised, cell with vacuum): 8.1 h on 32 vCPUs (Intel Xeon).", "HSE06 single point, out of memory (160 atoms, 4 k-points, spin-polarised, cell with vacuum): 56 s on 16 vCPUs (AMD EPYC).", "Together these used 577 vCPU-hours.", "These runs were for 5 cuts of its faces together."]}}